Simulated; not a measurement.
{"formula": "MoSeS", "space_group": "P-3m1", "property": "point defect", "of": {"defect": "N on S's site"}, "method": {"name": "HSE06 supercell at one k-point, with the atoms held where r²SCAN+rVV10 left them after a search in PBEsol, and corrected for its size", "program": "VASP 6.6.1, with our DFT code for the band gap and the permittivities, and pydefect 0.10.1 for the correction", "known_error": "Only two deep acceptors' levels were checked, which were 0.06 and 0.13 eV deeper than measured."}, "notes": ["Charges from +1 to −1 were calculated, in a supercell of 54 atoms whose images lie 9.7 Å apart. There, at one mean-value k-point, away from Γ, VASP relaxed eight defect structures with PBEsol, and then, with r²SCAN+rVV10, the best at each charge that the defect held. A relaxation stops, often at its first step in the second functional, once it is predicted to gain under 4 meV more in the first or 8 meV in the second, and that gain is counted. One that runs out of steps may have up to 50 meV left. The size correction (after Kumagai and Oba) uses a static permittivity of 6.1 to 15.8 by axis.", "Only the nearest neighbours are listed, so longer bonds may be left out."], "caution": "Some of these results are doubtful; see the notes after them.", "values": {"host_band_gap_eV": 1.29, "stable_charges": [0, -1], "transition_levels": [{"charges": "0/-1", "above_valence_band_eV": null, "below_conduction_band_eV": null}]}, "structure": {"cell": {"a": 3.241, "c": 12.871}, "sites": [["Mo", "2c", 0, 0, 0.2375], ["Se", "2d", "1/3", "2/3", 0.3688], ["S", "2d", "1/3", "2/3", 0.1193]], "relaxed_in": "r²SCAN+rVV10", "starting_structure": "a calculated one from the Materials Project"}, "ground_state": {"method": "r²SCAN+rVV10", "program": "our DFT code", "energy_above_hull_meV_per_atom": 16, "magnetic_order": "none"}, "notes_on_the_results": {"notes": ["VASP then ran HSE06 on two of the defect's structures and on the perfect cell, with the atoms held. Those are the states that were stable in r²SCAN or might become so, and the hybrid hasn't tested any other charge. The valence-band top is the perfect cell's highest level, moved by r²SCAN's step from its k-point to the true top, and the gap of 1.3 eV is HSE06's by our DFT code.", "A carrier is widely spread in the hybrid. In so small a cell its exchange with itself and the size correction then make its level too deep, so that isn't settled. In our tests such acceptors came out 0.15 to 0.35 eV deeper than measured.", "As the Fermi level rises through the gap, the defect's charge goes from 0 to −1. (0/−1) isn't settled, and came out 0.57 eV above the valence-band top and 0.73 eV below the conduction-band bottom. No positive state was found to be stable in the gap.", "Counting from the valence-band top, the study from r²SCAN+rVV10's energies, in the same gap, has (0/−1) at 0.29 eV.", "At a charge of −1, it has 3 Mo at 2.01 Å, where S had 3 Mo at 2.41 Å, and lies 0.5 Å off the site. At a charge of 0, with one unpaired electron and 58% of the atoms' spin on two Mo and one N, it has 3 Mo at 1.98 to 2.02 Å, where S had 3 Mo at 2.41 Å, and lies 0.5 Å off the site.", "At a charge of 0 a carrier has a wide orbital, which in so small a cell gains up to 0.12 eV too much by exchange with itself, so it may be bound that much less.", "The remaining notes are on the crystal's structure and ground state.", "At its size, the gap in r²SCAN+rVV10 is typically 20 to 40% too narrow, by our tests, and can be under half the real one."]}, "run_times": {"this_property": ["Our DFT code, r²SCAN single point, 2 runs (6 atoms): 4 s (98 k-points) and 16 s (432 k-points) on 4 vCPUs.", "Our DFT code, r²SCAN single point with band energies, 4 runs (6 atoms, 225 k-points): from 3 s (bands at 21 k-points) to 8 s (bands at 31 k-points) on 4 vCPUs, summing to 25 s.", "Our DFT code, HSE06 single point with band energies (6 atoms, 225 k-points, bands at 3 k-points): 1.7 min on 16 vCPUs (Intel Xeon).", "Our DFT code, HSE06 single point (6 atoms, 225 k-points): 18 s on 16 vCPUs (AMD EPYC).", "Our DFT code, r²SCAN DFPT Γ-point phonons, permittivity and Born charges with their ground state (6 atoms, 225 k-points, further k-points of its own for the field's response): 49 s on 4 vCPUs (Intel Xeon 6975P-C).", "pydefect, finite-size charge corrections, 13 runs: 2 to 4 s each on 4 vCPUs (AMD EPYC), summing to 47 s.", "Its runs, timed or not, include those on the perfect crystal, and the semilocal search for the defect's structures."]}}